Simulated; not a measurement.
{"formula": "Sc5Ni4Al", "space_group": "P4/mmm", "property": "optical response and colour of a metal", "method": {"name": "r²SCAN", "program": "dft", "known_error": "In our tests on 21 metals, its reflectance near 633 nm missed the measured one by 4 percentage points in the median, but by 19 to 28 in copper, TiN and AuAl₂, and in an earlier test by 38 in VN."}, "notes": ["The spectrum is that of independent particles, without local fields or spin–orbit coupling. The free electrons' damping isn't calculated, but taken as 0.1 eV. The transitions between bands are smeared by 0.1 eV, and their lifetimes, which would smooth peaks and dips, are left out.", "A reflectance is a flat surface's at normal incidence, and the colour is that of its mirror reflection in daylight. They and ε are means over polarisations. The film is free-standing and has that mean ε, and the sunlight is AM1.5G. The sphere is far smaller than the wavelength, and a value for a range is a mean over photon energy. The dip is the lowest clear local minimum from 390 to 750 nm, and its place is only rough.", "The lowest plasmon is taken as the first energy at which ε₁ rises through zero with an ε₂ under 2, or under 5 if that zero is sharp. The strongest peak of energy loss can lie far higher. Over 8 eV ε₁ often grazes zero, so the plasmon can be many eV wide, and another zero could have counted. Its energy hasn't been tested against measurement."], "values": {"unscreened_plasma_energy_of_free_electrons_eV": 5.14, "least_unscreened_plasma_energy_over_polarisations_eV": 4.32, "polarisation_of_plasmon_and_onset": "across c", "lowest_plasmon_eV": 13.6, "interband_onset_eV": null, "reflectance_percent": {"450 nm": 40, "550 nm": 40, "633 nm": 40, "650 nm": 41}, "permittivity_at_633_nm": {"ε1": 1.1, "ε2": 10}, "dip_in_reflectance": {"wavelength_nm": 520, "reflectance_percent": 39}, "interband_ε2": {"0.5 eV": 48, "0.75 eV": 25, "1 eV": 15, "1.25 eV": 13, "1.5 eV": 10, "2 eV": 10, "3 eV": 13, "5 eV": 9.7}, "colour_CIELAB": {"L*": 69, "a*": 2, "b*": 0, "C*": 2}, "sunlight_absorbed_by_an_opaque_piece_percent": 43, "daylight_through_a_10_nm_film_percent": 39, "width_of_hyperbolic_range_eV": 0.0, "absorption_of_a_small_sphere_in_water_um2_per_um3": {"400 to 700 nm": 18, "700 to 1350 nm": 9.5}, "mean_interband_ε2_from_800_to_2500_nm": 20}, "structure": {"cell": {"a": 3.161, "c": 16.364}, "sites": [["Sc", "1a", 0, 0, 0], ["Sc", "2g", 0, 0, 0.1923], ["Sc", "2g", 0, 0, 0.3827], ["Ni", "2h", 0.5, 0.5, 0.0963], ["Ni", "2h", 0.5, 0.5, 0.2906], ["Al", "1d", 0.5, 0.5, 0.5]], "relaxed_in": "r²SCAN", "starting_structure": "a calculated one from the Alexandria database"}, "ground_state": {"method": "r²SCAN", "program": "dft", "energy_above_hull_meV_per_atom": 22, "magnetic_order": "none"}, "notes_on_the_results": {"notes": ["The free electrons' plasma energy is 5.14 eV (5.5 across c and 4.3 along c). The plasmon is given for light polarised across c, where the crystal conducts best. That polarisation's ε₁ first rises through zero at 1.87 eV, but with an ε₂ of 9.4 that is too damped to count as a plasmon. The lowest zero that is sharp, or has little loss, is the plasmon at 13.60 eV.", "Up to 8 eV, the mean ε₂ of the transitions between bands has a local peak of 14 at 3.6 eV. For light polarised across c, the ε₂ of the transitions between bands is already over 1 at 0.3 eV, the lowest energy that is looked at, so no onset is given. A clear window, in which it stays under 1 just above the plasmon, is looked for only where the plasmon lies under 5 eV.", "At 633 nm, depending on the polarisation, it reflects 39% across c and 43% along c, a contrast of 4 points.", "The absorption of a small sphere of it in water has no strong, clear peak between 0.5 and 5 eV, but rises to 55 μm² per μm³ by 5 eV. The sphere's plasmon needs ε₁ near −3.5 and a small ε₂.", "From 4.14 eV to 4.42 eV, ε₁ is negative for one polarisation and positive for another, and that is the widest of several such stretches. But to count as hyperbolic it has to be larger in size than ε₂ in both, and no such range is 0.05 eV wide. Within that stretch it comes nearest at 4.32 eV, where ε is 0.48 + 11i across c and −0.80 + 10i along c."]}, "run_times": {"this_property": ["r²SCAN single point with independent-particle optics (10 atoms, 392 k-points, 164 bands, k·p interpolation between the k-points): 2.2 min on 4 vCPUs (AMD EPYC)."]}}